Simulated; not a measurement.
{"formula": "ScZrAu2Ga2", "space_group": "P-6m2", "property": "Bader charges", "method": {"name": "r²SCAN, with Bader's analysis of the density", "program": "our DFT code", "known_error": "In our tests on over 100 crystals, our DFT code's and VASP's mean charges of an element differed by 0.01 e in the median, and by about 0.3 e at most, in perchlorates, where our DFT code's match a calculation with all the electrons."}, "notes": ["A Bader charge is not an oxidation state: in a salt it's usually smaller, and in an alloy it also counts how the atoms share the space.", "Our own script averages the atoms' charges, and gives any maximum of the density on a bond between two like atoms of a non-metal or metalloid to those atoms.", "Electrons between the atoms, as in an electride, count as an atom's unless the density has a maximum there.", "The values leave out spin–orbit coupling."], "structure": {"cell": {"a": 4.389, "c": 6.606}, "sites": [["Sc", "1a", 0, 0, 0], ["Zr", "1b", 0, 0, 0.5], ["Au", "2h", "1/3", "2/3", 0.2761], ["Ga", "2i", "2/3", "1/3", 0.2128]], "relaxed_in": "r²SCAN", "starting_structure": "a calculated one from the Open Quantum Materials Database"}, "values": {"mean_charges_e": {"Sc": 1.58, "Zr": 1.69, "Au": -1.46, "Ga": -0.17}, "mean_basin_volumes_Å3": {"Sc": 11.4, "Zr": 14.7, "Au": 24.8, "Ga": 17.2}}, "ground_state": {"method": "r²SCAN", "program": "our DFT code", "energy_above_hull_meV_per_atom": 35, "magnetic_order": "none"}, "run_times": {"this_property": ["Our DFT code, r²SCAN single point with Bader charges (6 atoms, 968 k-points): 38 s on 4 vCPUs (Intel Xeon)."]}}